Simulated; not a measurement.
{"formula": "PbF4", "space_group": "I4/mmm", "property": "electric field gradients and quadrupole couplings", "method": {"name": "r²SCAN+rVV10", "program": "dft", "known_error": "In our tests on 74 crystals, 83 quadrupole couplings of various elements lay typically 10% from the measured ones, and within 25% four times in five, though small ones can be far off."}, "notes": ["The gradients are for atoms at rest. Vzz is the tensor's principal value of largest size. A site's number counts its element's sites in the structure's order.", "Spin–orbit coupling is left out, which can move the gradients at and beside Pb. In our tests it moved some heavy elements' by next to nothing, and Bi's in Bi₂Se₃ by over half.", "We haven't compared a gradient at Pb with measurement, so the known error doesn't cover it.", "The remaining notes are on the crystal's structure and ground state.", "A real form can lie above another if it is made at high pressure or temperature. DFT can also misrank two forms, as r²SCAN puts rutile above anatase, and hcp Co above bcc.", "The gap of a halide in r²SCAN+rVV10 is typically 25 to 35% too narrow, by our tests."], "structure": {"cell": {"a": 4.276, "c": 7.72}, "sites": [["Pb", "2a", 0, 0, 0], ["F", "4c", 0, 0.5, 0], ["F", "4e", 0, 0, 0.2555]], "relaxed_in": "r²SCAN+rVV10", "starting_structure": "a measured one from the Crystallography Open Database"}, "values": {"sites": {"Pb": {"Vzz_1e21_V_per_m2": -42.3, "asymmetry": 0.0}, "F1": {"Vzz_1e21_V_per_m2": 18.6, "asymmetry": 0.04, "Vzz_axis": "at right angles to c (towards a neighbouring Pb)"}, "F2": {"Vzz_1e21_V_per_m2": 22.4, "asymmetry": 0.0, "Vzz_axis": "along c (towards a neighbouring Pb)"}}}, "ground_state": {"method": "r²SCAN+rVV10", "program": "dft", "energy_above_hull_meV_per_atom": 33, "magnetic_order": "none"}, "notes_on_the_results": {"notes": ["By Löwdin's projections, F1's p orbital along the axis of Vzz holds 1.69 electrons, and the two across it 1.96 each on average; F2's p orbital along the axis of Vzz holds 1.63 electrons, and the two across it 1.95 each on average. These counts move charge from anions to cations, so they compare only between sites with like neighbours, and to about 0.03 electron. In our tests such counts followed large changes of a gradient, but not always those of about 10%.", "The remaining notes are on the crystal's structure and ground state.", "The crystal lies 33 meV per atom above another structure of this formula, one from OQMD in space group I4_1/amd."]}, "run_times": {"this_property": ["r²SCAN+rVV10 single point with electric field gradients (5 atoms, 600 k-points): 6 s on 4 vCPUs (AMD EPYC).", "r²SCAN+rVV10 single point (5 atoms, 600 k-points): 9 s on 4 vCPUs (AMD EPYC).", "Together these used 60 vCPU-seconds."]}}